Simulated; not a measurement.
{"formula": "BaAgAuGeSe4", "space_group": "C2", "property": "dielectric response", "method": {"name": "r²SCAN perturbation theory for the field, and r²SCAN+rVV10 finite displacements for the vibrations, at 0 K", "program": "dft", "known_error": "In our tests against measurements, in r²SCAN, electronic permittivities over 5, in transition metals' compounds, were typically 16% too high (12 crystals), and static ones under 20 in those compounds were 13% off (10, mostly measured at room temperature)."}, "notes": ["In our tests on crystals that have gaps under 1.5 eV and no Pb or Bi, the electronic permittivity was up to 40% off.", "The indices and the reflectance, at normal incidence, hold well below the gap and above the vibrations, and the polarisability is by Clausius and Mossotti's relation. A single permittivity is a mean over directions, and the single index and the reflectance follow from the mean electronic permittivity. The principal indices are listed lowest first, and the birefringence is their spread.", "Tensors have x along a and y in the plane of a and b, and a Born tensor is that of the atom at its site's listed position, with a row for each direction of the field. An element's sites are numbered in the structure's order.", "The listed frequencies are harmonic, at Γ and transverse, with each degenerate set given once. Stability away from Γ wasn't calculated.", "The static permittivity is for a cell that keeps its shape, so it leaves out any part from a piezoelectric strain.", "The values leave out spin–orbit coupling.", "The remaining notes are on the crystal's structure and ground state.", "r²SCAN+rVV10 puts Cu's and Ag's filled d levels too high, so such a compound's gap is typically 0.6 to 1.1 eV too narrow, and can close."], "caution": "Some of these results are doubtful; see the notes after them.", "values": {"static_permittivity": 12.5, "electronic_permittivity": 7.46, "ionic_permittivity": 5.01, "refractive_index": 2.73, "principal_refractive_indices": [2.582, 2.716, 2.886], "birefringence": 0.305, "reflectance_below_the_gap": 0.215, "electronic_polarisability_Å3_per_formula_unit": 35.2, "static_permittivity_tensor": [[13.7, 0, 0.9], [0, 9.97, 0], [0.9, 0, 13.8]], "electronic_permittivity_tensor": [[7.75, 0, -0.47], [0, 6.66, 0], [-0.47, 0, 7.96]], "born_charges_e": [{"site": "Ag", "mean": 1.08, "tensor": [[1.23, 0, -0.11], [0, 0.82, 0], [0.04, 0, 1.18]]}, {"site": "Ba", "mean": 2.86, "tensor": [[2.82, 0, 0.42], [0, 3.14, 0], [0.45, 0, 2.61]]}, {"site": "Au", "mean": 0.62, "tensor": [[1.07, 0, -0.13], [0, -0.08, 0], [0.01, 0, 0.86]]}, {"site": "Ge", "mean": 2.62, "tensor": [[2.53, 0, -0.75], [0, 2.78, 0], [-0.32, 0, 2.56]]}, {"site": "Se1", "mean": -1.71, "tensor": [[-1.49, -0.03, 0.26], [-0.24, -1.49, -0.03], [-0.22, -0.25, -2.15]]}, {"site": "Se2", "mean": -1.88, "tensor": [[-2.34, 0.24, 0.02], [0.11, -1.84, 0.23], [0.13, 0.01, -1.46]]}], "infrared_active_frequencies_cm-1": [31, 35, 42, 50, 61, 77, 87, 93, 99, 113, 116, 121, 135, 146, 184, 195, 200, 216, 259, 273, 282], "permittivity_that_each_adds": [0.15, 0.71, 0.61, 0.0, 0.83, 0.2, 0.22, 0.28, 0.38, 0.0, 0.35, 0.05, 0.08, 0.34, 0.02, 0.15, 0.0, 0.1, 0.22, 0.16, 0.16], "other_optical_frequencies_cm-1": [], "highest_polar_longitudinal_frequency_cm-1": 292}, "structure": {"cell": {"a": 9.983, "b": 8.336, "c": 6.89, "beta": 131.18}, "sites": [["Ag", "2a", 0, 0, 0], ["Ba", "2b", 0, 0.6793, 0.5], ["Au", "2a", 0, 0.3456, 0], ["Ge", "2b", 0, 0.175, 0.5], ["Se", "4c", 0.1827, 0.3394, 0.8778], ["Se", "4c", 0.1869, 0.0111, 0.4899]], "relaxed_in": "r²SCAN+rVV10", "starting_structure": "a calculated one from the Open Quantum Materials Database"}, "ground_state": {"method": "r²SCAN+rVV10", "program": "dft", "energy_above_hull_meV_per_atom": 9, "magnetic_order": "none"}, "notes_on_the_results": {"notes": ["The least direct gap is only 0.37 eV in r²SCAN+rVV10, whose gaps are usually too narrow, so the electronic permittivity and the figures that grow with it may be too large. In our tests r²SCAN's ε∞ was 7% above measurement in GaAs, but 29% in Cu₂O, whose band edge has d states.", "Of the 5.01 that the ions add to the mean permittivity, 0.83 comes from the vibration at 61 cm⁻¹ (kinetic energy 44% Au, 26% Se and 16% Ag), 0.71 from that at 35 cm⁻¹ (49% Ba, 34% Se and 11% Ag) and 0.61 from that at 42 cm⁻¹ (67% Ag and 25% Au). The lowest vibration that adds 0.1 or more is at 31 cm⁻¹ (35% Ba, 32% Se and 22% Au), and adds 0.15. The polar vibrations' mean frequency, weighted by what each adds and taken over inverse squares, is 57 cm⁻¹.", "The lowest optical vibration's kinetic energy is 35% Ba, 32% Se and 22% Au, and the highest one's 59% Ge and 41% Se."]}, "run_times": {"this_property": ["r²SCAN+rVV10 finite-difference Γ-point phonons with their ground state (8 atoms, 180 k-points): 4.0 min on 16 vCPUs (Intel Xeon).", "r²SCAN DFPT permittivity and Born charges with their ground state (8 atoms, 180 k-points, further k-points of its own for the field's response): 2.4 min on 16 vCPUs (AMD EPYC).", "Together these used 1.7 vCPU-hours."]}}